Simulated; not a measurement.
{"formula": "Ag4TeSe5", "space_group": "I4/m", "property": "relaxed structure and formation energy", "method": {"name": "r²SCAN", "program": "dft", "known_error": "On compounds other than oxides and halides in our tests, it missed measured formation enthalpies by 0.06 eV per atom and volumes by 1.6% on average. Its competing phases and elements may have used one too. Put on one zero, their energies agreed within 0.13 meV per atom in nine of ten, but about one magnetic run in fifty ended in another state."}, "notes": ["A learned potential took the relaxation's first steps, and DFT finished it. No distortion of lower symmetry was looked for, except any that an order of spins or orbitals brings, so the crystal may be unstable against one.", "The values with spin–orbit coupling rest on a further run, with no atom moved. All the others leave it out.", "The hull is built from a list of measured and predicted phases of these elements, in the same method. Most of those were relaxed by a learned potential and then loosely by DFT, which in a few left the potential's cell as it was.", "In our tests the cohesive energies of 22 transition metals missed by 0.4 eV per atom on average, and a compound carries its elements' errors in proportion.", "The states at the Fermi level are averaged over about 0.1 eV.", "A label such as Se1 counts that element's sites, in the structure's order.", "The formation energy is relative to fcc Ag, trigonal Te and trigonal Se.", "Our list of phases has no other structure of this formula, so none was compared."], "structure": {"cell": {"a": 8.874, "c": 5.556}, "sites": [["Ag", "8h", 0.2031, 0.3951, 0], ["Te", "2a", 0, 0, 0], ["Se", "2b", 0, 0, 0.5], ["Se", "8h", 0.0896, 0.699, 0]], "relaxed_in": "r²SCAN", "before_relaxation": {"source": "a calculated one from the Alexandria database", "space_group": "I4/m", "cell": {"a": 8.951, "c": 5.581}, "sites": [["Ag", "8h", 0.2037, 0.3946, 0], ["Te", "2a", 0, 0, 0], ["Se", "2b", 0, 0, 0.5], ["Se", "8h", 0.0891, 0.6979, 0]]}}, "values": {"formation_energy_eV_per_atom": -0.077, "energy_above_hull_meV_per_atom": 17, "cohesive_energy_eV_per_atom": 2.72, "band_gap_eV": 0.0, "states_at_fermi_level_per_eV_per_atom": 0.45, "unenhanced_sommerfeld_coefficient_mJ_per_K2_per_mol_of_atoms": 1.07, "density_g_per_cm3": 7.24, "volume_Å3_per_atom": 21.88, "magnetic_order": "none", "formation_energy_with_spin_orbit_eV_per_atom": -0.073, "band_gap_with_spin_orbit_eV": 0.0, "states_at_fermi_level_with_spin_orbit_per_eV_per_atom": 0.46, "dimensions_of_bonding": 3, "is_polar": false, "nearest_neighbours_Å": {"Ag–Se": 2.73, "Te–Se": 2.78}, "neighbours": {"Ag": "6 Se at 2.73 to 2.88 Å [AgSe₆ octahedron]", "Te": "6 Se (2 at 2.78 and 4 at 2.79 Å) [TeSe₆ octahedron]", "Se1": "2 Te at 2.78 Å and 4 Ag at 2.79 Å", "Se2": "5 Ag at 2.73 to 2.88 Å and 1 Te at 2.79 Å"}, "shortest_distances_of_other_pairs_Å": {"Ag–Ag": 3.88}, "lowest_mixture_of_other_formulas": [{"formula": "Ag2TeSe3", "space_group": "Cc", "share_of_atoms": 0.6, "formation_energy_eV_per_atom": -0.082, "structure_is_by_analogy": true}, {"formula": "AgSe2", "space_group": "Pnnm", "share_of_atoms": 0.2, "formation_energy_eV_per_atom": -0.088, "structure_is_by_analogy": true}, {"formula": "Ag2Se", "space_group": "P2_12_12_1", "share_of_atoms": 0.2, "formation_energy_eV_per_atom": -0.132, "structure_is_from": "the Materials Project"}], "energy_above_that_mixture_meV_per_atom": 17}, "notes_on_the_results": {"notes": ["Through its 6 Se, Ag shares edges with 9 Ag and 3 Te, and corners with 5 Ag (Ag–Se–Ag 174 to 180°) and 1 Te. Through its 6 Se, Te shares edges with 12 Ag, and corners with 4 Ag and 2 Te (Te–Se–Te 180°).", "The relaxed crystal is itself among the listed phases, one from Alexandria.", "No lower state came from starting with parallel or opposed spins."]}, "run_times": {"relaxation_and_ground_state": ["The learned potential PET-MAD, first guess at the structure, which DFT may not use (10 atoms): 9 s on 4 vCPUs (Intel Xeon).", "r²SCAN single point, 9 runs: from 8 s (10 atoms, 160 k-points, spin-polarised, light settings) to 40 s (20 atoms, 80 k-points, spin-polarised, light settings) on 4 vCPUs, summing to 2.7 min.", "r²SCAN single point, 3 runs (spin-polarised, light settings): from 10 s (20 atoms, 80 k-points) to 25 s (20 atoms, 96 k-points) on 16 vCPUs, summing to 59 s.", "r²SCAN single point (20 atoms, 80 k-points, spin-polarised, light settings): 3 s on one H100 GPU.", "r²SCAN relaxation (10 atoms, 180 k-points, 5 steps): 18 s on 4 vCPUs (Intel Xeon 6975P-C).", "r²SCAN single point with band energies (10 atoms, 256 k-points, bands at 191 k-points): 78 s on 4 vCPUs (AMD EPYC 7R13).", "r²SCAN single point with density of states (10 atoms, 6×6×6 k-mesh, 12×12×12 k-mesh for the density of states): 3 s on one H100 GPU.", "r²SCAN+SOC single point with density of states (10 atoms, 6×6×6 k-mesh, 12×12×12 k-mesh for the density of states): 4 s on one H100 GPU.", "Together these used 34 vCPU-minutes and 10 s of an H100."]}}